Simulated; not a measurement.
{"material": "Pm-3m ScRh₃(111) on P6₃/mmc Zn(0001)", "family": "joints between two conductors", "design": {"substrate": "Zn", "film": "ScRh3", "fit": 1}, "method": "One abrupt interface between two stoichiometric slabs in vacuum, at 0 K, with the film strained to the substrate. Indices are on the axes of each space group's standard setting. Each crystal was relaxed beforehand in r²SCAN+rVV10 in VASP. The learned potential PET-MAD ranked its faces and endings, and with D3 chose the arrangement, and but for magnetic metals and some other magnets set the film's thinning and inner displacements and each slab's far face, which DFT holds as they are. r²SCAN+rVV10 in our DFT code (PAW, 480 eV, dipole correction) relaxed up to 6 Å on each side of the interface, and the same atoms of each slab alone, for up to three pairs of endings. The values are those of the pair with the highest work of separation less the cost of its two cuts, which is the potential's less what the bare slabs gain in DFT.", "check_against_measurements": {"summary": "The works were compared with published values for 30 pairs. The 6 pairs of solid elements, whose values rest on estimated surface energies, were 0.27 J/m² off (root mean square), but the 24 of a metal on a carbide, nitride or boride, mostly measured as liquid drops and then raised by 28% (the median by which the solid metals' calculated surface energies exceed their liquids' measured surface tensions), were 1.3 J/m² too high on average, and their differences hardly beat predicting none (1.15 against 1.26 J/m²). The work functions of 41 faces, nearly all of elements, were 0.31 eV off, and 0.11 eV too low on average. Works between other compounds, and the distance, are unchecked. About a fifth of the library was added after this comparison: most of its magnets, ordered alloys and semimetals, every crystal of over 24 atoms, and those with Pr, Nd or a noble gas.", "properties": {"work of separation": {"bar": "missed, with an error in a change of 1.18 J/m², against a bar of 0.45 and 1.44 for predicting no change", "least_change_taken_as_resolved": "1.45 J/m²"}, "contact potential": {"bar": "missed, with an error in a change of 0.41 eV, against a bar of 0.30 and 0.82 for predicting no change", "least_change_taken_as_resolved": "0.45 eV"}}}, "warnings": ["Nothing tests how far the two crystals would react in time, or whether this interface could be grown. Other faces, endings or oxygen contents can give very different values."], "substrate": {"formula": "Zn", "space_group": "P6_3/mmc", "lattice_lengths_A": [2.628, 2.628, 4.727], "face": "(0001)", "cells_in_the_ending": 1, "outer_planes_before_relaxing": "Zn, Zn at 2.4 Å", "bare_work_function_eV": 4.21}, "film": {"formula": "ScRh3", "space_group": "Pm-3m", "lattice_lengths_A": [3.891, 3.891, 3.891], "face": "(111)", "cells_in_the_ending": 1, "outer_planes_before_relaxing": "ScRh₃, ScRh₃ at 2.2 Å", "on_the_relaxed_bare_face": "each element's outermost atom lies at a depth of 0.0 Å for Sc and 0.2 Å for Rh", "note": "The lattice lengths are the unstrained crystal's, and the bare levels the strained film's.", "bare_work_function_eV": 4.35}, "fit": "1 cell of ScRh₃(111) on 4 of Zn(0001), with [1-10] along [11-20], in 23.9 Å² and 44 atoms; the film is strained by −4.5% and −4.5% in the plane and +2.8% along its normal", "values": {"work_of_separation_J_per_m2": 3.29, "shortest_distance_across_A": 2.58, "contact_potential_eV": 0.14}, "standard_errors": {}, "definitions": {"work_of_separation_J_per_m2": "The energy to part the interface into two relaxed slabs, with the film still strained.", "shortest_distance_across_A": "The shortest distance between an atom of the substrate and one of the film.", "contact_potential_eV": "The film's work function less the substrate's, on the bare faces that join."}, "search": ["the learned potential PET-MAD, with D3's dispersion, relaxed 32 placings, and has a work of separation of 3.59 J/m² for this one", "Zn ends, before relaxing and in one cell of its face, in Zn, Zn at 2.4 Å", "ScRh₃ ends, before relaxing and in one cell of its face, in ScRh₃, ScRh₃ at 2.2 Å"], "other_endings": [], "bonding": "shortest distance across 2.58 Å (Rh–Zn, the film's atom first); contacts within 1.17 times their covalent radii and 0.7 Å of both atoms' shortest: Rh–Zn 37.6 per nm² at 2.58–2.65 Å, Sc–Zn 12.5 per nm² at 2.86 Å", "structure": {"cell_A": [[5.256, 0.0, 0.0], [-2.628, 4.551, 0.0], [0.0, 0.0, 36.0]], "symbols": "Zn Zn Zn Zn Zn Zn Zn Zn Zn Zn Zn Zn Zn Zn Zn Zn Zn Zn Zn Zn Sc Rh Rh Rh Sc Rh Rh Rh Sc Rh Rh Rh Sc Rh Rh Rh Sc Rh Rh Rh Sc Rh Rh Rh", "substrate_atoms": 20, "positions_from_the_learned_potential_A": [[1.31, 0.76, 6.53], [-0.0, 1.52, 8.91], [1.31, 0.76, 11.21], [0.01, 1.51, 13.44], [1.32, 0.76, 15.72], [-0.01, 3.03, 6.53], [-1.32, 3.79, 8.91], [0.0, 3.03, 11.21], [-1.31, 3.79, 13.44], [-0.0, 3.03, 15.65], [3.93, 0.76, 6.53], [2.62, 1.52, 8.91], [3.94, 0.76, 11.21], [2.63, 1.51, 13.44], [3.94, 0.77, 15.65], [2.62, 3.03, 6.53], [1.31, 3.79, 8.91], [2.63, 3.03, 11.21], [1.32, 3.79, 13.46], [2.63, 3.03, 15.65], [1.32, 0.77, 29.47], [-0.0, 3.04, 29.3], [2.64, 3.04, 29.3], [3.95, 0.78, 29.3], [-1.31, 2.28, 27.03], [0.01, 0.01, 27.07], [2.62, 0.01, 27.07], [1.32, 2.27, 27.07], [1.32, 3.8, 24.78], [2.63, 1.52, 24.78], [0.0, 1.52, 24.78], [-1.31, 3.79, 24.77], [1.32, 0.76, 22.5], [0.0, 3.04, 22.47], [2.63, 3.03, 22.47], [3.94, 0.76, 22.47], [-1.31, 2.28, 20.16], [0.01, 0.01, 20.19], [2.62, 0.01, 20.19], [1.32, 2.26, 20.19], [1.31, 3.79, 18.04], [2.63, 1.51, 17.82], [0.0, 1.51, 17.82], [-1.31, 3.79, 17.81]], "relaxed_positions_A": [[1.31, 0.76, 6.53], [-0.0, 1.52, 8.91], [1.31, 0.76, 11.21], [0.0, 1.51, 13.5], [1.32, 0.76, 15.82], [-0.01, 3.03, 6.53], [-1.32, 3.79, 8.91], [0.0, 3.03, 11.21], [-1.31, 3.8, 13.5], [-0.01, 3.03, 15.76], [3.93, 0.76, 6.53], [2.62, 1.52, 8.91], [3.94, 0.76, 11.21], [2.62, 1.51, 13.5], [3.95, 0.77, 15.76], [2.62, 3.03, 6.53], [1.31, 3.79, 8.91], [2.63, 3.03, 11.21], [1.32, 3.79, 13.53], [2.64, 3.03, 15.77], [1.32, 0.76, 29.58], [-0.0, 3.04, 29.41], [2.64, 3.03, 29.41], [3.95, 0.77, 29.41], [-1.31, 2.28, 27.14], [0.01, 0.01, 27.18], [2.62, 0.0, 27.18], [1.32, 2.27, 27.18], [1.32, 3.79, 24.88], [2.63, 1.52, 24.88], [0.0, 1.52, 24.89], [-1.31, 3.79, 24.88], [1.31, 0.76, 22.6], [-0.0, 3.03, 22.56], [2.64, 3.03, 22.58], [3.94, 0.76, 22.56], [-1.31, 2.27, 20.2], [0.01, 0.0, 20.3], [2.61, 0.01, 20.3], [1.31, 2.27, 20.3], [1.3, 3.8, 18.17], [2.62, 1.52, 17.93], [0.0, 1.52, 17.9], [-1.32, 3.8, 17.93]], "largest_force_eV_per_A": 0.022}, "run_times": ["structure search with the learned potential PET-MAD and D3 (44 atoms): 97 s on 16 vCPUs (AMD EPYC).", "r²SCAN+rVV10 relaxation of a slab in our DFT code, 3 runs (20 to 44 atoms): 24 to 59 s each on 16 vCPUs (AMD EPYC).", "r²SCAN+rVV10 single point of a slab in our DFT code, 3 runs (20 to 44 atoms): 26 to 72 s each on 16 vCPUs (AMD EPYC)."]}